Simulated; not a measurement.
{"formula": "LaPt2", "space_group": "Fd-3m", "property": "an error bar on a formation energy", "method": {"name": "BEEF-vdW's ensemble, starting from the crystal as relaxed in r²SCAN", "program": "VASP 6.6.1", "settings": {"compare": "elements"}, "run_in": "BEEF-vdW", "as_run": ["Energies in BEEF-vdW, by VASP. Each spread is one standard deviation over its ensemble of functionals, with the structures and densities held.", "The crystal was relaxed again in BEEF-vdW, without spin, as its ground state had no moments, and its volume grew by 3.5%."], "by_quantity": ["formation energy: BEEF-vdW, with its ensemble's spread"], "in_general": "The crystal, its elements and competing phases are relaxed in BEEF-vdW, which has an ensemble of variants (Wellendorff et al., 2012). All variants are GGAs with the same dispersion, so their spread misses shared errors. Of our 124 nonmagnetic compounds, 65% had a measured enthalpy within one spread. BEEF-vdW's formation enthalpies averaged 0.18 eV per atom too shallow for insulators, 0.12 for carbides, nitrides and borides, and about right for intermetallics. VASP gives the energies, their parts, forces and stresses, and ASE makes the ensemble's members from the parts. Our own scripts step the structures to their minima, take differences between phases, and work out the members' spread and shares."}, "notes": ["Energies in BEEF-vdW, by VASP. Each spread is one standard deviation over its ensemble of functionals, with the structures and densities held.", "It wasn't set against any competing phase."], "structure": {"origin_choice": 2, "cell": {"a": 7.823}, "sites": [["La", "8a", 0.125, 0.125, 0.125], ["Pt", "16d", 0.5, 0.5, 0.5]], "relaxed_in": "r²SCAN", "starting_structure": "a measured one from the Crystallography Open Database"}, "values": {"formation_energy_in_BEEF-vdW_in_eV_per_atom": -1.07, "spread_of_the_formation_energy_over_BEEF-vdW's_ensemble_in_eV_per_atom": 0.093}, "notes_on_the_results": {"notes": ["The crystal was relaxed again in BEEF-vdW, without spin, as its ground state had no moments, and its volume grew by 3.5%.", "Formation energy: −1.070 eV per atom, with a spread of 0.093, from double hcp La (space group P6_3/mmc) and fcc Pt (space group Fm-3m, ferromagnetic in BEEF-vdW, unlike the real metal)."], "on_the_method": {"uncertainty_of_the_calculation": {"formation energy": "0.09 eV per atom"}}}, "run_times": {"this_calculation": ["VASP, BEEF-vdW single point, 2 runs (6 atoms): 25 s (4×4×4 k-mesh, light settings) and 2.1 min (7×7×7 k-mesh) on 16 vCPUs.", "The learned potential PET-OMat, finite-difference Hessian to precondition DFT's relaxation (6 atoms): 10 s on 4 vCPUs (AMD EPYC).", "VASP, BEEF-vdW relaxation (6 atoms, 6×6×6 k-mesh, 3 steps): 3.0 min on 16 vCPUs (AMD EPYC).", "VASP, BEEF-vdW single point with its error ensemble, 3 runs: from 28 s (1 atom, 19×19×19 k-mesh, spin-polarised) to 2.6 min (6 atoms, 7×7×7 k-mesh) on 16 vCPUs, summing to 5.0 min.", "Together these used 2.8 vCPU-hours."]}}